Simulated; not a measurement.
{"formula": "Rb2YBiS4", "space_group": "P2/m", "property": "refractive index and optical absorption", "method": {"name": "r²SCAN+rVV10 by independent particles, moved to HSE06's gap, without excitons, local fields, phonons or spin–orbit coupling", "program": "dft", "known_error": "In our tests on 54 crystals with direct gaps over 1.2 eV, it missed the refractive index measured below the gap by 3% on average, while Abbe numbers were about a quarter too high, and absorption near the edge was often only half the measured."}, "notes": ["If p, d or f levels of Bi form a band edge, spin–orbit coupling mixes them, which can shrink the spread between polarisations.", "The onsets share the error of HSE06's gap. In our tests on 56 compounds of Tl, Pb or Bi, HSE06 without spin–orbit coupling missed the measured gap by 0.5 eV on average, and was usually too wide.", "Coordinates of k are in the reciprocal axes of the conventional cell.", "The remaining notes are on the crystal's structure and ground state.", "Without spin–orbit coupling, the gap in r²SCAN+rVV10 of a compound of Pb, Bi or Po can be far wider than the real one, as it is in PbTe and Bi₂Te₃.", "With spin–orbit coupling a gap in r²SCAN+rVV10 is usually too narrow, so it needn't be nearer the real one than the gap without."], "caution": "Some of these results are doubtful; see the notes after them.", "structure": {"cell": {"a": 7.122, "b": 4.084, "c": 7.961, "beta": 107.08}, "sites": [["Rb", "1a", 0, 0, 0], ["Rb", "1e", 0.5, 0.5, 0], ["Y", "1f", 0, 0.5, 0.5], ["Bi", "1g", 0.5, 0, 0.5], ["S", "2m", 0.2252, 0, 0.6958], ["S", "2n", 0.2592, 0.5, 0.3001]], "relaxed_in": "r²SCAN+rVV10", "starting_structure": "a calculated one from the Alexandria database"}, "values": {"refractive_index_at_long_wavelengths": 2.42, "electronic_permittivity": 5.86, "refractive_index_at_589_nm": 2.6, "refractive_index_at_589_nm_by_polarisation": {"nearly perpendicular to the ab plane": 2.43, "along b": 2.67, "at 4° from a": 2.68}, "birefringence_at_long_wavelengths": 0.182, "birefringence_at_589_nm": 0.245, "abbe_number": 10, "onset_of_direct_absorption_at_1_per_μm_eV": 3.11, "onset_above_band_gap_eV": 0.37, "onset_of_direct_absorption_at_10_per_μm_eV": 3.67, "direct_absorption_at_589_nm_per_μm": 0, "efficiency_of_an_ideal_solar_cell_0.5_μm_thick_by_direct_absorption_percent": 3.2}, "ground_state": {"method": "r²SCAN+rVV10", "program": "dft", "energy_above_hull_meV_per_atom": 0, "magnetic_order": "none"}, "notes_on_the_results": {"notes": ["Every transition is moved up by 0.38 eV, which makes the least direct gap 2.98 eV, as in HSE06. The band gap in HSE06 is 2.74 eV, and without phonons nothing is absorbed between the two.", "The transition across r²SCAN+rVV10's least direct gap, at the zone-boundary point k = (0.5, 0, 0), is allowed: its Kane energy 2|p|²/m is 1.42 eV, as a mean over polarisations.", "Some polarisation reaches 1 per μm at 3.00 eV, and at 3.51 eV all of them do, a spread of 0.51 eV. The first polarisation lies nearly perpendicular to the bc plane and the last at 32° from c, 63° apart.", "Up to 10 eV, the mean ε₂, smoothed by 0.1 eV, has peaks of 11 at 4.2 eV, 11 at 5.3 eV and 5.0 at 6.9 eV.", "Sunlight (AM1.5G) offers 3.6 mA/cm² above the band gap of 2.74 eV, of which a film 500 nm thick on a mirror, with no reflection at its front, absorbs 1.5 by direct transitions. With only the radiative loss of a perfect absorber with that gap, a film's efficiency would be 3.2%.", "Spin–orbit coupling, which is left out, narrows the least direct gap by 0.60 eV, and may move the onsets by as much. The Abbe number would be lower, with the edge so near to blue light. A solar cell's efficiency could be far from this one."]}, "run_times": {"this_property": ["HSE06 single point with band energies (8 atoms, 50 k-points, bands at 7 k-points): 11 s on 16 vCPUs (AMD EPYC).", "r²SCAN+rVV10 single point with independent-particle optics (8 atoms, 80 k-points, 79 bands, k·p interpolation between the k-points): 22 s on 4 vCPUs (AMD EPYC).", "r²SCAN+rVV10 single point with independent-particle optics (8 atoms, 80 k-points, 1 k-point for the optics, 23 empty bands): 10 s on 4 vCPUs (AMD EPYC).", "Together these used 5.1 vCPU-minutes."]}}